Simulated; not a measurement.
{"formula": "YMg4Au5", "space_group": "P4/mmm", "property": "Mössbauer parameters", "of": {"nucleus": "197Au"}, "method": {"name": "r²SCAN", "program": "dft", "known_error": "Those of linear gold(I) were 11 to 38% too small, and those of square-planar gold(III) up to 1.9 mm/s off, most of all where the measured one is near zero."}, "notes": ["Spin–orbit coupling is left out, which can move the gradients at and beside Au. In our tests it moved some heavy elements' by next to nothing, and Bi's in Bi₂Se₃ by over half.", "The line was fitted to shifts from −1.47 to +2.45 mm/s, so one outside that range may be further off."], "caution": "Some of these results are doubtful; see the notes after them.", "values": {"sites": {"Au1": {"isomer_shift_mm_per_s": null, "quadrupole_splitting_mm_per_s": -0.75, "Vzz_1e21_V_per_m2": -7.04, "asymmetry": 0, "Vzz_axis": "along c (towards a neighbouring Au)"}, "Au2": {"isomer_shift_mm_per_s": null, "quadrupole_splitting_mm_per_s": -0.68, "Vzz_1e21_V_per_m2": -6.37, "asymmetry": 0, "Vzz_axis": "along c (towards a neighbouring Au)"}, "Au3": {"isomer_shift_mm_per_s": null, "quadrupole_splitting_mm_per_s": -0.87, "Vzz_1e21_V_per_m2": -8.2, "asymmetry": 0, "Vzz_axis": "along c (towards a neighbouring Au)"}}}, "structure": {"cell": {"a": 3.354, "c": 16.535}, "sites": [["Y", "1a", 0, 0, 0], ["Mg", "2g", 0, 0, 0.2136], ["Mg", "2g", 0, 0, 0.405], ["Au", "1d", 0.5, 0.5, 0.5], ["Au", "2h", 0.5, 0.5, 0.117], ["Au", "2h", 0.5, 0.5, 0.3097]], "relaxed_in": "r²SCAN", "starting_structure": "a calculated one from the Alexandria database"}, "ground_state": {"method": "r²SCAN", "program": "dft", "energy_above_hull_meV_per_atom": 28, "magnetic_order": "none"}, "notes_on_the_results": {"notes": ["The parameters are for atoms at rest. Velocities are for the γ ray of 77.3 keV. The splitting has the sign of eQVzz, for the ground level's tabulated quadrupole moment Q of +547 mb (Stone, IAEA, INDC(NDS)-0833, 2021). A site's number counts its element's sites in the structure's order.", "At Au1 the isomer shift comes out as +4.23 mm/s.", "At Au1, a coarser mesh of k-points changes the quadrupole splitting by 0.04 mm/s.", "At Au2 the isomer shift comes out as +5.36 mm/s.", "At Au3 the isomer shift comes out as +4.31 mm/s.", "By Löwdin's projections in the DFT code, Au1's d orbitals hold 9.83 electrons, and dxy + dx²−y² − (dxz + dyz)/2 − dz² is +0.01, with z along the axis of Vzz; Au2's d orbitals hold 9.70 electrons, and dxy + dx²−y² − (dxz + dyz)/2 − dz² is +0.01, with z along the axis of Vzz; Au3's d orbitals hold 9.83 electrons, and dxy + dx²−y² − (dxz + dyz)/2 − dz² is +0.01, with z along the axis of Vzz. These counts move charge from anions to cations, so they compare only between sites with like neighbours, and to about 0.03 electron. A positive imbalance makes Vzz more positive, but uneven p orbitals, which aren't counted, often outweigh it.", "The isomer shift is against a source in Pt, from the density at the nucleus by a straight line that is fitted to the measured shifts of 12 sites. It misses those by nearly a fifth of their range, so the shift isn't given as a value."]}, "run_times": {"this_property": ["r²SCAN single point with electric field gradients (10 atoms, 2,166 k-points): 2.0 min on 4 vCPUs (Intel Xeon).", "r²SCAN single point with electric field gradients on a coarser k-mesh as a check (10 atoms, 1,024 k-points): 52 s on 4 vCPUs (Intel Xeon).", "r²SCAN single point (10 atoms, 484 k-points): 25 s on 4 vCPUs (AMD EPYC).", "Together these used 13 vCPU-minutes."]}}